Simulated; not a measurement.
{"formula": "Dy3Ga2", "space_group": "I4/mcm", "property": "core-level shift in X-ray photoemission", "of": {"line": "Dy 3d", "reference": "dysprosium, in space group 194"}, "method": {"name": "r²SCAN without spin–orbit coupling, with a core electron lifted to the Fermi level on one atom in a supercell of 40 atoms, and the valence electrons relaxed (ΔSCF). Our own script subtracts the reference crystal's result", "program": "VASP 6.6.1", "known_error": "We have set no line of Dy against a measurement, and it may miss by more than other elements' did. Our only tests on magnets were ten lines of Fe, Co, Ni, NiO, Co₃Sn₂S₂, CuBi₂O₄ and VN (to which r²SCAN gives moments), of which divalent Cu's lay 1.5 eV below the measured one, and the others from 0.7 below to 0.4 above, while in ionic oxides without moments most lines were about 1 eV too high."}, "notes": ["The 4f shell of Dy is frozen as in the trivalent ion, so it neither screens a hole nor couples to it. A real line is a multiplet, and lies several eV away if the ion has another valence.", "The sites of Dy are numbered as the structure lists them, and a value without a site is the mean over its atoms.", "A positive shift is a higher binding energy than the reference's. The initial-state part is from the level's depth in the ground state, and the screening part is positive where the hole is screened less well than in the reference. Satellites, vibrations and surfaces are left out.", "The level's depth is from the crystal's own cell, and the screening part from two runs of the supercell with the same settings, with the hole and without. There the hole's atom is a species of its own, and the others may have softer PAW files.", "The reference was calculated at its structure as relaxed in r²SCAN.", "The remaining notes are on the crystal's structure and ground state.", "Dy is calculated as trivalent, with its 4f electrons held in the core, so their moment and levels are left out. Its PAW file is pslibrary's, regenerated with an added f projector that was set by agreement with VASP."], "caution": "The crystal's structure or ground state is in some doubt; see the notes after the results.", "values": {"binding_energy_shift_eV": 0.19, "initial_state_part_eV": 0.01, "screening_part_eV": 0.18, "binding_energy_shift_by_site_eV": {"Dy1": 0.1, "Dy2": 0.28, "Dy3": 0.19}, "initial_state_part_by_site_eV": {"Dy1": 0.0, "Dy2": 0.18, "Dy3": -0.04}, "screening_part_by_site_eV": {"Dy1": 0.09, "Dy2": 0.09, "Dy3": 0.23}, "counted_from": "the Fermi level", "reference_counted_from": "the Fermi level"}, "structure": {"cell": {"a": 11.595, "c": 14.758}, "sites": [["Dy", "8g", 0, 0.5, 0.1475], ["Dy", "8h", 0.1673, 0.6673, 0], ["Dy", "32m", 0.0678, 0.202, 0.1354], ["Ga", "4a", 0, 0, 0.25], ["Ga", "4c", 0, 0, 0], ["Ga", "8h", 0.3831, 0.8831, 0], ["Ga", "16l", 0.1781, 0.6781, 0.2012]], "relaxed_in": "r²SCAN", "starting_structure": "a calculated one from the Materials Project"}, "ground_state": {"method": "r²SCAN", "program": "our DFT code", "energy_above_hull_meV_per_atom": 0, "magnetic_order_without_4f_moments": "ferromagnetic", "kind_of_order_is_decided_in_this_method": false}, "notes_on_the_results": {"notes": ["Only the shift is given, since we have no measured line of the reference to set a scale.", "The spins were started in the crystal's ferromagnetic order. The reference, dysprosium, is calculated with no moments allowed, so any shift includes what the moments themselves do. The hole changes its atom's valence moment from 0.0 to 0.3 μB at Dy1 and from 0.1 to 0.6 μB at Dy2. A real line then has satellites, and this is the energy of its best screened part.", "The remaining notes are on the crystal's structure and ground state.", "Learned potentials relaxed some other structures of this formula and put them higher, and DFT didn't calculate them, so one may still be lower.", "The magnetic order is undecided, since a rougher run with opposed spins, which are slight within the atomic spheres, ended near or below parallel spins and wasn't followed up. DFT often gives a metal weak moments, outside its 4f shells, that the real one lacks, so this one's may not be real. In the real crystal, ordered 4f spins can induce such weak moments, and set their order."]}, "run_times": {"this_property": ["VASP, r²SCAN ground state with its core levels, 2 runs: 18 s (2 atoms, 3,888 k-points) and 59 min (40 atoms, 5×5×5 k-mesh, spin-polarised) on 16 vCPUs (AMD EPYC).", "VASP, r²SCAN ΔSCF core-level binding energy from a ground state and a core-hole run, 4 runs (3×3×3 k-mesh): from 6.1 min (36 atoms) to 24 min (40 atoms, spin-polarised) on 16 vCPUs, summing to 76 min.", "Together these used 36 vCPU-hours.", "Its runs, timed or not, include those on its reference."]}}